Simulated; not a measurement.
{"formula": "Y4Ga2O", "space_group": "I4/mmm", "property": "Bader charges", "method": {"name": "r²SCAN, with Bader's analysis of the density", "program": "our DFT code", "known_error": "In our tests on over 100 crystals, our DFT code's and VASP's mean charges of an element differed by 0.01 e in the median, and by about 0.3 e at most, in perchlorates, where our DFT code's match a calculation with all the electrons."}, "notes": ["Sites are numbered by element in the order of the structure's list, and are given only where an element's atoms differ by 0.05 e or more.", "A Bader charge is not an oxidation state: in a salt it's usually smaller, and in an alloy it also counts how the atoms share the space.", "Our own script averages the atoms' charges, and gives any maximum of the density on a bond between two like atoms of a non-metal or metalloid to those atoms.", "Electrons between the atoms, as in an electride, count as an atom's unless the density has a maximum there."], "structure": {"cell": {"a": 4.533, "c": 15.716}, "sites": [["Y", "4c", 0, 0.5, 0], ["Y", "4e", 0, 0, 0.1748], ["Ga", "4e", 0, 0, 0.3645], ["O", "2a", 0, 0, 0]], "relaxed_in": "r²SCAN", "starting_structure": "a calculated one from the Alexandria database"}, "values": {"mean_charges_e": {"Y": 1.56, "Ga": -2.34, "O": -1.55}, "charges_of_unlike_sites_e": {"Y1": 1.52, "Y2": 1.6}, "mean_basin_volumes_Å3": {"Y": 17.6, "Ga": 39.0, "O": 12.9}}, "ground_state": {"method": "r²SCAN", "program": "our DFT code", "energy_above_hull_meV_per_atom": 69, "magnetic_order": "none"}, "run_times": {"this_property": ["Our DFT code, r²SCAN single point with Bader charges (7 atoms, 576 k-points): 14 s on 4 vCPUs (AMD EPYC)."]}}